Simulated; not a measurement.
{"formula": "Sr5Pd2Zn5", "space_group": "C2/m", "property": "orbital make-up of the electronic states", "method": {"name": "r²SCAN, with Löwdin's projections of the states", "program": "our DFT code", "known_error": "In our tests on 61 crystals, our DFT code and VASP agreed within 0.05 eV on a centre and 1 point on a share nine times in ten, but another choice of orbitals often changes a share by 10 to 60% of itself, and typically moves a centre by 0.1 eV, or by 0.3 for an early metal's d and 0.7 for a metal's p."}, "notes": ["Our DFT code projects the states on free atoms' orbitals, made orthogonal by Löwdin's method, and our own script averages over energy, so counts and shares are approximate.", "A shell's centre is the mean energy of the middle 80% of its filled states, over all its element's atoms, and its marks are the means around their 10% and 90% points. Its count includes its share of the bonds, so a formally empty shell has one too.", "In our tests against measurement (in arXiv:1505.05245 and arXiv:2007.11150), r²SCAN put the d states of Zn and Cd 1.6 to 3.2 eV too high.", "Energies are from the Fermi level, and states are counted down to −12 eV, or −17 for Zn 3d. A shell may have gaps between its marks, so its centre is a mean and needn't be a level. Weight in a distant band can pull a mark far out, and the centre too.", "Densities of states are of both spins, and are converged to about 5%, except beside narrow peaks and in dips. Those at the Fermi level are averaged over about 0.1 eV, so beside a steep edge they take in its tail.", "The empty d shell of Sr is projected on for the shares, and not for the counts.", "The d shell of Sr is wide enough to take in part of the neighbours' states, so its weight at the Fermi level can be too high."], "caution": "Some of these results are doubtful; see the notes after them.", "values": {"filled_shells": {"Pd 4d": {"electrons_per_atom": 9.7, "centre_eV": -3.01, "lower_mark_eV": -3.9, "upper_mark_eV": -2.5}, "Zn 3d": {"electrons_per_atom": 10.0, "centre_eV": -7.38, "lower_mark_eV": -7.5, "upper_mark_eV": -7.1}}, "states_at_the_fermi_level_per_eV_per_atom": 0.56, "mean_states_per_eV_per_atom_in_ranges_from_the_fermi_level": {"−1.5 to 0 eV": 0.43, "−0.3 to 0 eV": 0.55, "0 to 0.3 eV": 0.48, "0 to 1.5 eV": 0.71}, "shares_at_the_fermi_level_percent": {"Sr 4d": 50, "Pd 4d": 3, "the rest": 46}, "states_at_the_fermi_level_per_eV_per_atom_of_its_element": {"Sr 4d": 0.68, "Pd 4d": 0.11, "Zn 3d": 0.005}}, "structure": {"cell": {"a": 16.315, "b": 4.339, "c": 12.001, "beta": 129.04}, "sites": [["Sr", "2a", 0, 0, 0], ["Sr", "4i", 0.3009, 0, 0.4137], ["Sr", "4i", 0.3785, 0, 0.1791], ["Pd", "4i", 0.3911, 0, 0.7376], ["Zn", "2c", 0, 0, 0.5], ["Zn", "4i", 0.0651, 0, 0.3307], ["Zn", "4i", 0.295, 0, 0.8433]], "relaxed_in": "r²SCAN", "starting_structure": "a calculated one from the Alexandria database"}, "ground_state": {"method": "r²SCAN", "program": "our DFT code", "energy_above_hull_meV_per_atom": 39, "magnetic_order": "none"}, "notes_on_the_results": {"notes": ["Within 1.5 eV of the Fermi level the density of states, per eV and atom and averaged over about 0.1 eV, is highest (0.97) at +1.00 eV. Within 1.5 eV of the Fermi level it is lowest (0.26) at −1.20 eV.", "The rest of the states lies in shells that aren't named, such as most elements' outer s, or in no orbital, as between the atoms. At the Fermi level it is so large that the named shells are a poor description. Most metals' empty p shells aren't projected on, so their neighbours' counts and shares take in part of that weight."]}, "run_times": {"this_property": ["Our DFT code, r²SCAN single point with density of states, 2 runs (12 atoms, 9×9×9 k-mesh, 16×16×16 k-mesh for the density of states): 5.3 to 6.0 min each on 16 vCPUs (AMD EPYC).", "Of these, the runs added for the analysis of the shells (methods run: r²SCAN) used 85 vCPU-minutes.", "Of these, the runs added for the analysis of the Fermi level (methods run: r²SCAN) used 96 vCPU-minutes.", "A calculation may also rest on runs that weren't added for it."]}}